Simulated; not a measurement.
{"material": "amorphous Si₅₆Ge₂₃Na₂₁ oxide", "nominal_atomic_percent": {"Ge": 8.57, "Na": 7.82, "O": 62.76, "Si": 20.86}, "how_its_cells_were_made": "The learned potential PET-MAD-S 1.6 cooled 6 melts of about 101 atoms (starting temperature 4100 to 4400 K) at 89 to 96 K/ps, with its pressure corrected to DFT's, to 45% of their starting temperature, and then to 300 K in a few ps. VASP, in r²SCAN+rVV10 without spin, then relaxed each glass's atoms and volume at 0 K. Springs kept the hot anions from pairing. So fast a quench leaves more disorder than a real glass has, and the composition may really crystallise or unmix.", "cell": "Number 3 of 6. One cell's values scatter about the glass's.", "atoms_in_the_cell": {"Ge": 9, "Na": 8, "O": 64, "Si": 21}, "structure": {"method": "A learned potential's quench, last relaxed in r²SCAN+rVV10 by our DFT code.", "cubic_cell_side_angstrom": 11.4, "positions_angstrom": {"Ge": [[9.67, 2.62, 5.72], [10.6, 1.43, 8.31], [0.55, 0.98, 11.15], [1.91, 7.01, 6.64], [6.91, 7.12, 3.01], [2.41, 1.38, 1.7], [4.15, 6.99, 10.07], [9.65, 5.85, 2.46], [2.41, 6.56, 1.28]], "Na": [[4.65, 3.98, 11.26], [0.61, 3.73, 2.73], [8.97, 8.65, 4.71], [4.91, 5.78, 6.28], [0.01, 4.03, 10.88], [11.2, 9.91, 1.94], [2.36, 9.63, 11.32], [5.4, 10.36, 3.67]], "O": [[7.09, 10.8, 6.51], [4.89, 9.87, 7.56], [7.35, 6.93, 1.31], [1.86, 1.04, 7.56], [7.65, 7.07, 9.93], [0.73, 7.44, 7.85], [4.79, 2.12, 4.27], [3.27, 7.58, 0.21], [11.15, 11.17, 8.09], [7.51, 5.95, 7.49], [2.32, 2.32, 3.24], [8.76, 4.03, 6.21], [8.92, 1.05, 5.64], [8.86, 1.38, 8.51], [3.64, 4.47, 4.17], [9.09, 1.53, 1.95], [6.74, 2.04, 6.59], [6.13, 1.33, 1.87], [1.16, 6.77, 5.15], [1.56, 11.36, 10.01], [2.65, 3.24, 8.52], [6.48, 2.41, 9.16], [3.5, 5.21, 1.67], [9.46, 4.16, 1.93], [8.45, 2.25, 10.94], [10.08, 5.79, 7.66], [5.44, 6.19, 3.37], [3.78, 1.96, 0.6], [5.18, 4.04, 7.47], [3.8, 0.11, 2.19], [6.8, 10.62, 9.23], [1.12, 2.42, 0.73], [8.42, 6.32, 3.6], [6.4, 8.93, 11.25], [6.71, 0.76, 4.24], [7.86, 11.14, 0.23], [7.57, 3.0, 3.55], [5.26, 11.24, 11.29], [0.45, 8.54, 0.35], [5.31, 6.95, 8.59], [1.36, 0.04, 1.19], [2.18, 9.96, 7.8], [2.68, 5.52, 7.14], [10.17, 2.87, 4.04], [10.98, 8.43, 3.67], [3.29, 5.45, 9.79], [5.46, 6.4, 11.13], [3.43, 8.45, 9.34], [8.65, 3.97, 8.92], [5.47, 3.66, 2.43], [10.94, 2.47, 6.92], [10.33, 0.29, 0.06], [2.76, 2.69, 5.86], [1.94, 7.34, 2.77], [3.31, 8.05, 6.59], [9.9, 6.78, 1.03], [11.21, 5.79, 3.27], [4.44, 1.52, 7.68], [0.94, 5.91, 0.53], [11.33, 2.08, 9.76], [7.21, 8.51, 7.7], [0.85, 5.03, 8.94], [6.86, 8.65, 3.71], [10.7, 6.78, 10.03]], "Si": [[11.27, 6.29, 8.63], [3.52, 9.08, 7.85], [7.31, 0.82, 5.73], [6.77, 7.34, 11.28], [6.91, 7.1, 8.46], [8.91, 0.96, 0.43], [5.69, 2.6, 7.7], [0.58, 7.21, 3.7], [8.74, 4.9, 7.57], [2.43, 4.81, 8.58], [9.01, 2.87, 2.86], [6.5, 9.97, 7.77], [2.99, 2.15, 7.37], [1.36, 11.19, 8.41], [6.62, 10.48, 10.83], [4.57, 4.9, 2.88], [6.13, 2.19, 3.29], [3.38, 2.87, 4.39], [8.08, 2.5, 9.38], [4.81, 0.79, 1.12], [11.23, 7.13, 0.14]]}}, "density": {"method": "The volume that VASP's r²SCAN+rVV10 gave after the learned potential's quench.", "known_error": "It was 4% from the measured density (root mean square) in 45 oxide glasses and dense films.", "g_per_cm3": 2.75}, "thermal_conductivity": {"method": "Calculated by the harmonic theory of Allen and Feldman, in r²SCAN+rVV10 without spin, by our plane-wave PAW DFT code. That relaxed the cell's atoms again at its volume, to 0.003 eV/Å, and found its force constants by perturbation theory, at 500 eV and Γ. They were interpolated to 4×4×4 wavevectors, with the long-ranged forces of the Born charges. A mode's diffusivity sums its couplings to the others by the heat flux, and we gave that sum's delta function a Gaussian's standard deviation of 1.3 meV, which is four spacings of the lower half of the modes. The modes have Bose–Einstein statistics, and the structure is frozen at every temperature. Anharmonicity, the long free paths of sound waves, any electrons' heat and a film's interfaces are left out.", "known_error": "It usually reads low, and it failed its check on films. For about 55 bulk oxide glasses at room temperature, it gave a median 0.8 of the measured value, and 0.65 to 1.1 for eight in ten. About a quarter of those were measured as diffusivities, which we multiplied by our own heat capacities. For 19 oxide and nitride films the median was 0.8 too, but that range was 0.5 to 1.6, and it predicted the changes between one laboratory's films no better than assuming none. In–Zn and In–Ga–Zn oxides read 0.45 to 0.75, and no oxide of Hf or Zr could be checked. Other temperatures are nearly unchecked, and the cold values can be much lower still, as Si₃N₄'s was at 100 K.", "at_300_k_w_per_m_k": 0.682, "along_x_y_and_z_at_300_k_w_per_m_k": [0.71, 0.631, 0.706], "by_temperature_w_per_m_k": {"100 K": 0.38, "150 K": 0.504, "200 K": 0.584, "250 K": 0.64, "300 K": 0.682, "400 K": 0.739, "500 K": 0.774, "600 K": 0.797}}, "dielectric_response": {"method": "Perturbation theory in r²SCAN+rVV10 by our DFT code, on a shifted 2×2×2 mesh, with the ions' part from the harmonic modes at Γ. One soft mode can dominate that part in a cell.", "known_error": "These weren't themselves checked against measurements. In 356 oxide cells both constants were a median 2% above those of a method in VASP, whose static constant erred by about 25% against measured oxides. That one was 1.6 to 1.8 times too high for five of nine films with much La or Zr, and only 0.4 to 0.6 of the four highest measured constants, those of Nb₂O₅, SrTa₂O₆, LaLuO₃ and a bismuth borate.", "electronic_dielectric_constant": 2.32, "static_dielectric_constant": 5.62, "mean_born_charges_e": {"Ge": 3.14, "Na": 1.1, "O": -1.62, "Si": 3.17}}, "run_times": ["r²SCAN+rVV10 relaxation, perturbation theory with a field and Allen–Feldman sums in our DFT code (102 atoms): 514 s on 16 vCPUs (AMD EPYC)."]}